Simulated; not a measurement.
{"step": "Ru(C6H6)(chd)* → Ru(cyclo[CCHCHCHCHCH])(chd)* + H*", "covered_by": "CH3CH(CH2)CH3*, 3 in the cell, or 1.9 a nm²", "abbreviations": {"CH3CH(CH2)CH3": "isobutyl, C4H9", "chd": "1,3-cyclohexadiene, C6H8", "C6H6": "benzene, C6H6"}, "face": "RuAl(100)", "about": "Part of a network of reactions for the thermal atomic layer deposition of RuAl on itself. The slab was cut from the crystal at rev-vdW-DF2's lattice (a = 2.993 Å), and is 8.8 Å thick, with its lowest 57% of atoms held and Al outermost. In rev-vdW-DF2 it had the lowest surface energy of 8 endings of 5 low-index faces that aren't polar, each in its smallest cell, at chemical potentials midway between those of the film's equilibria with its two neighbouring solids. In rev-vdW-DF2's tests of this slab with Cl, CO and an adatom, a finer k-mesh than the energies' moved an energy of adsorption by up to 0.02 eV (0.9%), a wider cell (where the site was the same) by 0.02 eV (0.9%), and more held layers by 0.02 eV (1.2%), where the percentages are of those energies' mean size.", "method": "Plane-wave PAW DFT in our DFT code. rev-vdW-DF2 made the structures and vibrations, from starts that learned potentials proposed, and r²SCAN+rVV10, optB88-vdW and RPBE are single points on those structures. optB88-vdW is close kin to rev-vdW-DF2, so their agreement shows little. RPBE has no dispersion, so it binds large fragments too weakly, to the slab and to each other. A star marks what is adsorbed. Energies are electronic, with no zero-point energy unless they say so. PET-MAD ran with D3 dispersion. The slab is Al72Ru54, with its lowest 72 atoms held, in a cell of 1.61 nm² by 27.5 Å, with a dipole correction. Its k-mesh is 2×2 shifted for structures and 3×3 for energies, which are extrapolated from a Gaussian smearing of 0.2 eV. Each energy had a search for lower electronic states. rev-vdW-DF2's also tested for a magnet, and the other methods have spin only where it found one. In a bond or a structure the slab's atoms are marked (s) and the layer's (l), and z is from the slab's highest atom under the layer alone. Atoms count as bonded within 1.22 times the sum of their covalent radii plus 0.1 Å, and hollows of different stacking aren't told apart. Wavenumbers are with the slab held still, so by the reduced mass the stretch of a bond to one of its atoms is too low, by up to about half where that atom is much the lighter. The layer is held still too, so the stretch of a heavy atom's bond to one of its light atoms can be several times too low. The layer's copies are spectators, and whatever the equation names is added to them. Every structure has that same count, which stay whole on the slab but are arranged anew, and its energy is taken against the layer alone, as its own search arranged it, which needn't be the lowest way. What is added can squeeze the spectators into the rest of a small cell, which can cost more than on a wide face at this coverage. Only a metal atom that is added, bare or in a complex, may bond to spectators, and not if one of its ligands is their like. Any other bond to one counts as another species, and so as another step. Whether such a layer would form, or last at a process's temperature, isn't tested here. Each reactant and product is at its lowest found, in a cell of its own with the whole layer. But Ru(C6H6)(chd)* was sought by landing the free molecule, so a lower form may lie behind a barrier. A path may pass through such a form, and the values still count from the given one.", "the_layer_alone_in_rev-vdW-DF2": {"copies_by_their_bonds": {"C to 1 Al": 3}}, "search": "The learned potential PET-MAD began 18 scans and 40 guesses with the bonds half made, tried tops in 64 further arrangements of the spectators, and refined the lowest. DFT tried 3 of its lowest paths, and a lower one may exist. Moves between sites, of the spectators too, are taken to be faster than the step.", "known_errors": ["Against 15 barriers of small molecules on Ru, Rh, Ir and NiAl, derived from measurements (three are those of functionals that match molecular beams, one of them RPBE), the mean absolute error was 0.41 eV (46% of the mean size) in rev-vdW-DF2, 0.50 (55%) in r²SCAN+rVV10, 0.35 (39%) in optB88-vdW and 0.16 (18%) in RPBE. On average rev-vdW-DF2 put the 7 from the gas 0.56 eV (77%) too low, the 5 splittings on the surface 0.29 eV (31%) too low and the 3 recombinations 0.28 eV (22%) too high. In rev-vdW-DF2, 29 differences between them of over 0.2 eV (0.87 on average) were 58% off, and 86% had the right sign. So rev-vdW-DF2 missed our pass mark (0.2 eV and 25%, with differences under 50% off and 85% right in sign). RPBE met it. Trends between faces are barely tested. No measured case had a halogen, a precursor or a large ligand, or was on Mo or a silicide.", "In all 26 whole reactions that were checked against tabulated enthalpies (of metal halides, carbonyls and RuO₄), all four methods put the way from the gaseous precursor to the film too far uphill, by a mean 1.6 to 1.9 eV a molecule (47% to 57% of the mean size). Their spread doesn't show this error, and how it's shared among the steps is unknown.", "That check is of clean faces. Among spectators only two values were checked, water's binding among O on Ru and CO's barrier to burning among O on Rh (with 0.44 of a layer, against the measured 0.5), and the mean absolute error was 0.18 eV (20% of the mean size) in rev-vdW-DF2, 0.33 (37%) in r²SCAN+rVV10, 0.18 (21%) in optB88-vdW and 0.27 (30%) in RPBE. These are too few for a pass.", "A lower arrangement may exist. A fragment that is no step's reactant has seldom had such a start.", "Of 161 random states and tops on covered faces, a search twice as long from another seed found one lower by over 0.1 eV for 29 (18%), by 1.12 eV at most, and only a higher one for 25. It found one for 1 of the 2 that had none.", "In 14 random cases with no spin in the narrower cells, VASP's r²SCAN+rVV10 gave the saddles' heights over their two ends within 0.008 eV of this program's on average (1.0% of their mean size), and 0.04 eV at worst."], "outcome": "The top is a saddle that was converged on DFT's forces, with a negative curvature along its mode. DFT relaxations from its two sides gave the structures before and after it. Those could stop at 0.05 eV/Å, so either may be a shelf and no true minimum.", "top_above_the_reactants_eV": {"covered": {"rev-vdW-DF2": 0.5, "optB88-vdW": 0.5}, "clean": {"rev-vdW-DF2": 0.66, "r²SCAN+rVV10": 0.87, "optB88-vdW": 0.67, "RPBE": 1.18}}, "top_above_the_free_molecule_eV": {"covered": {"rev-vdW-DF2": -0.28, "r²SCAN+rVV10": -0.1, "optB88-vdW": -0.48, "RPBE": 1.51, "range": "1.99 eV, 336% of their mean size (0.38 eV without RPBE)", "signs": "differ, but only by RPBE's"}, "clean": {"rev-vdW-DF2": 0.03, "r²SCAN+rVV10": 0.19, "optB88-vdW": -0.08, "RPBE": 1.39}}, "rise_of_the_top_from_the_clean_face_eV": {"rev-vdW-DF2": -0.31, "r²SCAN+rVV10": -0.3, "optB88-vdW": -0.4, "RPBE": 0.12, "range": "0.52 eV, 184% of their mean size (0.10 eV without RPBE)", "signs": "differ, but only by RPBE's"}, "rates": {"about": "By transition-state theory, at kT/h over the highest in free energy of the top and the two sides, with no tunnelling, diffusion or count of equivalent paths. Where two fragments meet, a constant is per site, and is to be multiplied by both coverages. The adsorbate's atoms vibrate harmonically on a rigid slab, with imaginary modes and those under 50 cm⁻¹ raised to that, which understates the entropy of what is loosely bound. They leave out the layer's own vibrations and the entropy of its arrangements. The products apart have no energy here, so no rise to them is counted.", "°C": [200, 300, 400], "forward": {"rev-vdW-DF2_zero_point_change_to_the_top_eV": -0.11, "rev-vdW-DF2_prefactor_over_the_top_at_300_°C_per_s": "5.3e+12", "log10_rate_constant_per_s": {"rev-vdW-DF2": [8.6, 9.3, 9.9], "r²SCAN+rVV10": [7.9, 8.8, 9.4], "optB88-vdW": [8.6, 9.3, 9.9], "RPBE": [4.8, 6.2, 7.2], "range": [3.8, 3.1, 2.7], "range_without_RPBE": [0.7, 0.5, 0.5]}}, "from_the_gas": {"about": "Of an ideal gas that is trapped at every collision, and then either leaves or takes this step, on 15 sites a nm². It assumes a free way to where the path begins, which may be a ready hole in the layer, so the real chance may be orders of magnitude lower.", "collisions_per_site_and_s_at_10_Pa": [5000.0, 4600.0, 4200.0], "log10_chance_per_collision_if_the_way_in_is_free": {"rev-vdW-DF2": [-1.3, -2.0, -2.4], "r²SCAN+rVV10": [-3.2, -3.6, -3.8], "optB88-vdW": [-0.1, -0.5, -1.0], "RPBE": [-20.5, -17.8, -15.9], "range": [20.4, 17.3, 14.9], "range_without_RPBE": [3.1, 3.1, 2.8]}}}, "in_rev-vdW-DF2": {"apart": {"Ru(C6H6)(chd)*": "C to 1 Al (×3)"}, "along_the_path": {"before": {"eV_against_the_top_on_the_structures_mesh": -0.1, "parting_C24–H25_Å": 1.2, "bonded": "C to 1 Al (×2)"}, "top": {"eV_against_the_top_on_the_structures_mesh": 0.0, "parting_C24–H25_Å": 1.54, "bonded": "C to 1 Al (×2)"}, "after": {"eV_against_the_top_on_the_structures_mesh": -0.53, "parting_C24–H25_Å": 3.13, "bonded": "C to 1 Al (×2); H to 1 Al"}}, "at_the_top": {"bonds_to_the_slab_Å": {"C22–Al(s)": [2.03], "C24–Al(s)": [2.06]}, "own_bonds_Å": {"Ru1–C2": 2.18, "Ru1–C4": 2.16, "C2–C4": 1.44, "Ru1–C6": 2.18, "C4–C6": 1.43, "C6–C8": 1.52, "C8–C11": 1.54, "Ru1–C14": 2.23, "C2–C14": 1.42, "C11–C14": 1.52, "Ru1–C16": 2.22, "Ru1–C18": 2.21, "C16–C18": 1.43, "Ru1–C20": 2.29, "C18–C20": 1.42, "C20–C22": 1.51, "Ru1–C24": 2.35, "C22–C24": 1.54, "Ru1–H25": 1.72, "Ru1–C26": 2.18, "C16–C26": 1.44, "C24–C26": 1.44}, "bader_charge_e": -1.5, "bader_charges_e": {"Ru1": 0.57, "C2": -0.15, "C4": -0.14, "C6": -0.1, "C8": 0.06, "C11": 0.06, "C14": -0.1, "C16": -0.11, "C18": -0.09, "C20": -0.11, "C22": -0.55, "C24": -0.59, "C26": -0.11}, "work_function_eV": {"the_layer_alone": 3.76, "with_it": 3.56}, "wavenumbers_cm-1": "749i 37 46 66 80 81 103 127 154 211 237 264 294 331 355 374 395 457 473 484 525 558 582 606 618 629 746 774 785 795 809 826 835 861 879 880 890 910 914 941 972 977 993 994 1007 1038 1042 1064 1102 1125 1128 1160 1165 1200 1218 1246 1292 1307 1316 1349 1383 1405 1407 1420 1439 1444 1452 1588 2765 2889 2904 2943 2963 3003 3010 3011 3022 3029 3033 3057 3094", "to_the_nearest_spectators_Å": ["H3–H(l) 2.28", "H27–H(l) 2.49", "H23–H(l) 2.61"], "structure_Å": "Ru1 0.00 0.00 2.92; C2 -0.44 2.12 2.71; H3 -0.20 2.71 1.81; C4 -1.66 1.37 2.82; H5 -2.39 1.34 2.00; C6 -1.77 0.62 4.03; H7 -2.59 -0.11 4.07; C8 -1.38 1.24 5.36; H9 -1.28 0.45 6.12; H10 -2.20 1.90 5.71; C11 -0.06 2.03 5.23; H12 0.71 1.62 5.90; H13 -0.21 3.08 5.53; C14 0.45 2.00 3.80; H15 1.47 2.39 3.66; C16 1.34 -1.15 4.26; H17 1.68 -0.81 5.23; C18 0.11 -1.85 4.12; H19 -0.55 -1.95 4.99; C20 -0.31 -2.27 2.83; H21 -1.30 -2.72 2.73; C22 0.77 -2.56 1.81; H23 1.43 -3.40 2.14; C24 1.61 -1.26 1.78; H25 0.49 -0.33 1.31; C26 2.04 -0.76 3.06; H27 2.86 -0.03 3.15; Al(s) 0.30 -3.02 -0.10; Al(s) 2.36 -0.92 -0.10; H(l) 0.57 4.73 2.53; H(l) 4.14 1.82 4.20; H(l) 3.37 -4.61 3.39"}}, "notes": ["Ru(C6H6)(chd)* is bound differently on the clean face (no bond to the slab), so the two faces' values are of unlike states.", "In RPBE the reactant lies above the free molecule at this structure, so barriers and rates from that state mean little there."], "doubts": ["The barrier to getting through the layer from the gas has no estimate here, and may be what limits this step."], "run_times": ["a search for a fragment's layers with the learned potential PET-MAD (269 atoms): 10,760 s on 16 vCPUs (AMD EPYC).", "anneals by molecular dynamics, and relaxations with a learned potential, and not DFT (165 atoms): 103 s on one shared H100.", "relaxations with a learned potential, and not DFT (165 atoms): 2 s on one shared H100.", "rev-vdW-DF2 relaxation of a slab in our DFT code, 4 runs (165 atoms): 365 to 1,271 s each on 16 vCPUs (AMD EPYC, Intel Xeon).", "rev-vdW-DF2 single point on a slab in our DFT code, with a search for lower electronic states, 2 runs (165 atoms): 56 to 373 s each on 16 vCPUs (AMD EPYC, Intel Xeon).", "a search for a fragment's poses with the learned potential PET-MAD (153 atoms): 1,210 s on 16 vCPUs (AMD EPYC).", "a search for a step's saddles with the learned potential PET-MAD, 2 runs (153 to 192 atoms): 2,728 to 4,660 s each on 16 vCPUs (AMD EPYC, Intel Xeon).", "a search for a fragment's poses among spectators with the learned potential PET-MAD (192 atoms): 662 s on 16 vCPUs (AMD EPYC).", "rev-vdW-DF2 search for a saddle and its ends in our DFT code, with the learned potential PET-MAD choosing the steps (192 atoms): 2,578 s on 16 vCPUs (AMD EPYC).", "r²SCAN+rVV10 single point on a slab in our DFT code, with a search for lower electronic states, 2 runs (165 to 192 atoms): 255 to 499 s each on 16 vCPUs (AMD EPYC, Intel Xeon).", "optB88-vdW single point on a slab in our DFT code, with a search for lower electronic states, 2 runs (165 to 192 atoms): 86 to 126 s each on 16 vCPUs (AMD EPYC).", "RPBE single point on a slab in our DFT code, with a search for lower electronic states, 2 runs (165 to 192 atoms): 69 to 113 s each on 16 vCPUs (AMD EPYC, Intel Xeon).", "a run of our DFT code that needed more memory (192 atoms): 272 s on 16 vCPUs (AMD EPYC).", "rev-vdW-DF2 single point on a slab in our DFT code, with a search for lower electronic states (192 atoms): 159 s on 32 vCPUs (AMD EPYC).", "rev-vdW-DF2 force constants of an adsorbate by finite differences in our DFT code, 5 runs (192 atoms): 737 to 1,362 s each on 16 vCPUs (AMD EPYC, Intel Xeon)."]}